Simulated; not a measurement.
{"formula": "Sr2TiO4", "space_group": "I4/mmm", "property": "the electronic and static permittivities, Born charges and optical vibrations at Γ", "method": {"name": "the dielectric response, starting from the crystal as relaxed in HSE06", "program": "our DFT code", "run_in": "HSE06", "as_run": ["Our DFT code calculated the response to a field and the vibrations at Γ by perturbation theory in HSE06, for the relaxed crystal."], "by_quantity": ["birefringence: HSE06, of the electrons alone, at long wavelengths; in size", "refractive index: HSE06, of the electrons alone, at long wavelengths"], "in_general": "Perturbation theory gives the electronic permittivity and, except in most magnets, the Born charges. Where it can't take the ground state's functional, another stands in. Harmonic vibrations give the ions' part. Against measurements, r²SCAN's electronic permittivity was typically 5% off (HSE06's 2%), at worst 31% high or 66% low, and the top frequency 3%. Across 120 crystals, r²SCAN's static permittivity was typically 4% off below 20, and 21% above. Our DFT code gives the electrons' response and force constants. A repeat uses VASP. Our own scripts take slopes where runs give only forces or Berry phases, impose symmetry and sum rules, find the modes, and apply Gonze and Lee's formulas."}, "notes": ["Our DFT code calculated the response to a field and the vibrations at Γ by perturbation theory in HSE06, for the relaxed crystal."], "structure": {"cell": {"a": 3.881, "c": 12.549}, "sites": [["Sr", "4e", 0, 0, 0.3546], ["Ti", "2a", 0, 0, 0], ["O", "4c", 0, 0.5, 0], ["O", "4e", 0, 0, 0.1572]], "relaxed_in": "HSE06", "starting_structure": "a measured one from the Crystallography Open Database"}, "values": {"electronic_permittivity": 4.2, "static_permittivity": 64.6, "refractive_index": 2.05, "birefringence": 0.03, "lowest_optical_vibration_at_Γ_in_cm⁻¹": 115, "highest_vibration_at_Γ_without_the_longitudinal_shift_in_cm⁻¹": 575, "highest_vibration_at_Γ_with_the_longitudinal_shift_in_cm⁻¹": 729}, "notes_on_the_results": {"notes": ["Electronic permittivity ε∞, with the ions held: 4.25 in the plane of a and b and 4.12 along c, with a mean of 4.20. Well below the gap and above the vibrations, the mean gives a refractive index of 2.050, and the birefringence is 0.030, with the lower index for a field along c.", "Born charges in e, as means over directions: Sr +2.48, Ti +6.10 (principal values +5.16, +6.58 and +6.58), O1 −2.93 (principal values −5.27, −1.97 and −1.54), O2 −2.60 (principal values −3.71, −2.04 and −2.04).", "Static permittivity, with the ions free and the cell held: 87.3 in the plane of a and b and 19.2 along c, with a mean of 64.6. Of the 60.4 that the ions add to the mean, 47.1 comes from the vibration at 127 cm⁻¹ (kinetic energy 78% O and 20% Sr) and 6.74 from that at 186 cm⁻¹ (81% Ti and 18% Sr). The polar vibrations' mean frequency, weighted by what each adds and taken over inverse squares, is 138 cm⁻¹.", "Optical vibrations at Γ, without the longitudinal shift, in cm⁻¹: 115 (×2), 127* (×2), 186* (×2), 202, 210*, 245* (×2), 282 (×2), 315, 347*, 497*, 545* (×2), 575. Those marked * are infrared-active. The lowest one's kinetic energy is 99% Sr, and the highest one's 99% O. With the field that a long polar wave brings, the highest frequency in any direction is 729 cm⁻¹, and that vibration's kinetic energy is 81% O and 17% Ti."]}, "run_times": {"this_calculation": ["Our DFT code, HSE06 DFPT Γ-point phonons with their ground state (7 atoms, 147 k-points): 18 min on 16 vCPUs (Intel Xeon).", "Our DFT code, HSE06 single point (7 atoms, 75 k-points): 19 s on 16 vCPUs (Intel Xeon).", "Our DFT code, HSE06 DFPT permittivity and Born charges with their ground state (7 atoms, 75 k-points, 144-point k-mesh for the field's response in a reduced basis, 3×3×3 k-mesh for the exact exchange in that response): 5.3 min on 16 vCPUs (AMD EPYC).", "Together these used 6.3 vCPU-hours."]}}